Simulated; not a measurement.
{"formula": "SrCu2In5", "space_group": "Immm", "property": "orbital make-up of the electronic states", "method": {"name": "r²SCAN, with Löwdin's projections of the states", "program": "our DFT code", "known_error": "In our tests on 61 crystals, our DFT code and VASP agreed within 0.05 eV on a centre and 1 point on a share nine times in ten, but another choice of orbitals often changes a share by 10 to 60% of itself, and typically moves a centre by 0.1 eV, or by 0.3 for an early metal's d and 0.7 for a metal's p."}, "notes": ["Our DFT code projects the states on free atoms' orbitals, made orthogonal by Löwdin's method, and our own script averages over energy, so counts and shares are approximate.", "A shell's centre is the mean energy of the middle 80% of its filled states, over all its element's atoms, and its marks are the means around their 10% and 90% points. Its count includes its share of the bonds, so a formally empty shell has one too.", "Energies are from the Fermi level, and states are counted down to −12 eV, or −17 for In 5s and In 5p. A shell may have gaps between its marks, so its centre is a mean and needn't be a level. Weight in a distant band can pull a mark far out, and the centre too.", "Densities of states are of both spins, and are converged to about 5%, except beside narrow peaks and in dips. Those at the Fermi level are averaged over about 0.1 eV, so beside a steep edge they take in its tail.", "The rest of the states lies in shells that aren't named, such as most elements' outer s, or in no orbital, as between the atoms. Most metals' empty p shells aren't projected on, so their neighbours' counts and shares take in part of that weight.", "The empty d shell of Sr is projected on for the shares, and not for the counts.", "The d shell of Sr is wide enough to take in part of the neighbours' states, so its weight at the Fermi level can be too high.", "These states are calculated without spin–orbit coupling, which would split In 5p."], "structure": {"cell": {"a": 4.386, "b": 7.787, "c": 10.737}, "sites": [["Sr", "2a", 0, 0, 0], ["Cu", "4j", 0.5, 0, 0.2567], ["In", "2d", 0.5, 0, 0.5], ["In", "8l", 0, 0.196, 0.347]], "relaxed_in": "r²SCAN", "starting_structure": "a calculated one from the Alexandria database"}, "values": {"filled_shells": {"Cu 3d": {"electrons_per_atom": 9.7, "centre_eV": -3.47, "lower_mark_eV": -4.1, "upper_mark_eV": -2.8}, "In 5s": {"electrons_per_atom": 1.2, "centre_eV": -5.66, "lower_mark_eV": -9.1, "upper_mark_eV": -1.6}, "In 5p": {"electrons_per_atom": 2.3, "centre_eV": -3.33, "lower_mark_eV": -7.6, "upper_mark_eV": -0.7}}, "states_at_the_fermi_level_per_eV_per_atom": 0.28, "mean_states_per_eV_per_atom_in_ranges_from_the_fermi_level": {"−1.5 to 0 eV": 0.35, "−0.3 to 0 eV": 0.29, "0 to 0.3 eV": 0.3, "0 to 1.5 eV": 0.33}, "shares_at_the_fermi_level_percent": {"In 5p": 56, "In 5s": 17, "Sr 4d": 12, "Cu 3d": 7, "the rest": 8}, "states_at_the_fermi_level_per_eV_per_atom_of_its_element": {"Sr 4d": 0.27, "Cu 3d": 0.073, "In 5s": 0.077, "In 5p": 0.25}}, "ground_state": {"method": "r²SCAN", "program": "our DFT code", "energy_above_hull_meV_per_atom": 22, "magnetic_order": "none"}, "notes_on_the_results": {"notes": ["Within 1.5 eV of the Fermi level the density of states, per eV and atom and averaged over about 0.1 eV, is highest (0.49) at +1.25 eV. Within 1.5 eV of the Fermi level it is lowest (0.22) at +0.70 eV.", "The remaining notes are on the crystal's structure and ground state.", "The crystal's relaxation began in space group C2/m with 8 atoms in the primitive cell, and ended within 0.03 Å of the higher symmetry of space group Immm."]}, "run_times": {"this_property": ["Our DFT code, r²SCAN single point with density of states, 2 runs (8 atoms, 324 k-points, 1,936-point k-mesh for the density of states): 42 s each on 16 vCPUs (AMD EPYC).", "Of these, the runs added for the analysis of the shells (methods run: r²SCAN) used 11 vCPU-minutes.", "Of these, the runs added for the analysis of the Fermi level (methods run: r²SCAN) used 11 vCPU-minutes.", "A calculation may also rest on runs that weren't added for it."]}}